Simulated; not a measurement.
{"formula": "Ta2Pd3S8", "space_group": "Pbam", "property": "electric field gradients and quadrupole couplings", "method": {"name": "r²SCAN", "program": "dft", "known_error": "In our tests on 74 crystals, 83 quadrupole couplings of various elements lay typically 10% from the measured ones, and within 25% four times in five, though small ones can be far off."}, "notes": ["The gradients are for atoms at rest. Vzz is the tensor's principal value of largest size. A coupling is the size of eQVzz/h, for the isotope's tabulated quadrupole moment Q (Stone, IAEA, INDC(NDS)-0833, 2021). A site's number counts its element's sites in the structure's order.", "Spin–orbit coupling is left out, which can move the gradients at and beside Ta. In our tests it moved some heavy elements' by next to nothing, and Bi's in Bi₂Se₃ by over half."], "caution": "Some of these results are doubtful; see the notes after them.", "structure": {"cell": {"a": 10.639, "b": 14.773, "c": 3.452}, "sites": [["Pd", "2a", 0, 0, 0], ["Pd", "4g", 0.1391, 0.2758, 0], ["Ta", "4h", 0.1994, 0.8776, 0.5], ["S", "4g", 0.0341, 0.8441, 0], ["S", "4g", 0.2202, 0.9982, 0], ["S", "4h", 0.0724, 0.3737, 0.5], ["S", "4h", 0.2349, 0.7152, 0.5]], "relaxed_in": "r²SCAN", "starting_structure": "a guess, made by putting other elements into another crystal's structure, and relaxing or resizing it with learned potentials"}, "values": {"sites": {"Pd1": {"Vzz_1e21_V_per_m2": null}, "Pd2": {"Vzz_1e21_V_per_m2": null}, "Ta": {"Vzz_1e21_V_per_m2": -18.4, "asymmetry": 0.37, "isotope": "181Ta", "quadrupole_coupling_size_MHz": 1410, "highest_NQR_line_MHz": 298}, "S1": {"Vzz_1e21_V_per_m2": 5.01, "asymmetry": 0.44, "Vzz_axis": "towards a neighbouring Pd", "isotope": "33S", "quadrupole_coupling_size_MHz": 8.41, "highest_NQR_line_MHz": 4.34}, "S2": {"Vzz_1e21_V_per_m2": 6.78, "asymmetry": 0.44, "Vzz_axis": "at 20° to its shortest bond (to Pd)", "isotope": "33S", "quadrupole_coupling_size_MHz": 11.4, "highest_NQR_line_MHz": 5.86}, "S3": {"Vzz_1e21_V_per_m2": -7.07, "asymmetry": 0.55, "Vzz_axis": "along a (towards a neighbouring Ta)", "isotope": "33S", "quadrupole_coupling_size_MHz": 11.9, "highest_NQR_line_MHz": 6.22}, "S4": {"Vzz_1e21_V_per_m2": -7.26, "asymmetry": 0.47, "Vzz_axis": "towards a neighbouring Ta", "isotope": "33S", "quadrupole_coupling_size_MHz": 12.2, "highest_NQR_line_MHz": 6.31}}}, "ground_state": {"method": "r²SCAN", "program": "dft", "energy_above_hull_meV_per_atom": 0, "magnetic_order": "none"}, "notes_on_the_results": {"notes": ["In 10²¹ V/m², Vzz comes out as +2.63 (asymmetry 0.30) at Pd1 and +5.9 (asymmetry 0.33) at Pd2. That isn't given as a value, since it's what is left of large parts that cancel, on which our codes have disagreed.", "By Löwdin's projections, S2's p orbital along the axis of Vzz holds 1.41 electrons, and the two across it 1.53 each on average; S3's p orbital along the axis of Vzz holds 1.55 electrons, and the two across it 1.43 each on average; S4's p orbital along the axis of Vzz holds 1.55 electrons, and the two across it 1.43 each on average. These counts move charge from anions to cations, so they compare only between sites with like neighbours, and to about 0.03 electron. In our tests an imbalance of under 0.2 electron followed the gradient poorly.", "The remaining notes are on the crystal's structure and ground state.", "At its size, the gap in r²SCAN is typically 20 to 40% too narrow, by our tests, and can be under half the real one."]}, "run_times": {"this_property": ["r²SCAN single point with electric field gradients (26 atoms, 72 k-points): 12 s on 16 vCPUs (AMD EPYC).", "r²SCAN single point (26 atoms, 72 k-points): 19 s on 16 vCPUs (AMD EPYC).", "Together these used 8.3 vCPU-minutes."]}}